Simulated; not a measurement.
{"formula": "C8HN4O2Rb", "space_group": "P2_1/c", "property": "electric field gradients and quadrupole couplings", "method": {"name": "r²SCAN+rVV10", "program": "dft", "known_error": "In our tests on 74 crystals, 83 quadrupole couplings of various elements lay typically 10% from the measured ones, and within 25% four times in five, though small ones can be far off."}, "notes": ["The gradients are for atoms at rest. Vzz is the tensor's principal value of largest size. A coupling is the size of eQVzz/h, for the isotope's tabulated quadrupole moment Q (Stone, IAEA, INDC(NDS)-0833, 2021). A site's number counts its element's sites in the structure's order.", "Our tests had no ²H, and no ¹⁴N in a molecule. Where water or a CH₃, NH₃ or NH₄ group turns, a measured coupling is an average, and can be far smaller.", "The remaining notes are on the crystal's structure and ground state.", "The gap in r²SCAN+rVV10 is typically 20 to 30% too narrow, by our tests."], "caution": "Some of these results are doubtful; see the notes after them.", "structure": {"cell": {"a": 4.106, "b": 9.549, "c": 21.546, "beta": 96.1}, "sites": [["Rb", "4e", 0.152, 0.1102, 0.4019], ["C", "4e", 0.1655, 0.1178, 0.2204], ["C", "4e", 0.275, 0.5159, 0.4375], ["C", "4e", 0.3176, 0.2074, 0.6565], ["C", "4e", 0.3385, 0.0526, 0.1724], ["C", "4e", 0.3338, 0.7379, 0.9576], ["C", "4e", 0.3742, 0.5922, 0.6694], ["C", "4e", 0.3958, 0.6466, 0.4199], ["C", "4e", 0.4339, 0.1553, 0.1324], ["O", "4e", 0.0451, 0.0618, 0.2634], ["O", "4e", 0.3623, 0.0918, 0.6353], ["N", "4e", 0.1545, 0.2381, 0.7069], ["N", "4e", 0.1742, 0.0928, 0.9498], ["N", "4e", 0.2728, 0.6484, 0.9909], ["N", "4e", 0.3968, 0.7134, 0.6679], ["H", "4e", 0.0638, 0.1623, 0.7334]], "relaxed_in": "r²SCAN+rVV10", "starting_structure": "a calculated one from the Materials Cloud three-dimensional crystals database, as copied in the data set Massive Atomic Diversity"}, "values": {"sites": {"Rb": {"Vzz_1e21_V_per_m2": -1.29, "asymmetry": 0.91, "isotope": "87Rb", "quadrupole_coupling_size_MHz": 4.18, "highest_NQR_line_MHz": 2.36}, "C1": {"Vzz_1e21_V_per_m2": 3.1, "asymmetry": 0.85}, "C2": {"Vzz_1e21_V_per_m2": -3.3, "asymmetry": 0.04}, "C3": {"Vzz_1e21_V_per_m2": 3.48, "asymmetry": 0.44}, "C4": {"Vzz_1e21_V_per_m2": 1.52, "asymmetry": 0.82}, "C5": {"Vzz_1e21_V_per_m2": -3.45, "asymmetry": 0.05}, "C6": {"Vzz_1e21_V_per_m2": -3.64, "asymmetry": 0.05}, "C7": {"Vzz_1e21_V_per_m2": -1.95, "asymmetry": 0.86}, "C8": {"Vzz_1e21_V_per_m2": 2.74, "asymmetry": 0.32}, "O1": {"Vzz_1e21_V_per_m2": -14.8, "asymmetry": 0.13, "isotope": "17O", "quadrupole_coupling_size_MHz": 9.14, "highest_NQR_line_MHz": 2.73}, "O2": {"Vzz_1e21_V_per_m2": -15.6, "asymmetry": 0.05, "isotope": "17O", "quadrupole_coupling_size_MHz": 9.63, "highest_NQR_line_MHz": 2.89}, "N1": {"Vzz_1e21_V_per_m2": -6.74, "asymmetry": 0.07, "Vzz_axis": "at 87° to the line to its nearest atom, an H", "isotope": "14N", "quadrupole_coupling_size_MHz": 3.33, "highest_NQR_line_MHz": 2.56}, "N2": {"Vzz_1e21_V_per_m2": -7.53, "asymmetry": 0.35, "Vzz_axis": "towards a neighbouring C", "isotope": "14N", "quadrupole_coupling_size_MHz": 3.72, "highest_NQR_line_MHz": 3.12}, "N3": {"Vzz_1e21_V_per_m2": -7.05, "asymmetry": 0.36, "Vzz_axis": "towards a neighbouring C", "isotope": "14N", "quadrupole_coupling_size_MHz": 3.48, "highest_NQR_line_MHz": 2.93}, "N4": {"Vzz_1e21_V_per_m2": -7.29, "asymmetry": 0.46, "Vzz_axis": "towards a neighbouring C", "isotope": "14N", "quadrupole_coupling_size_MHz": 3.6, "highest_NQR_line_MHz": 3.12}, "H": {"Vzz_1e21_V_per_m2": 3.36, "asymmetry": 0.13, "isotope": "2H", "quadrupole_coupling_size_MHz": 0.232, "highest_NQR_line_MHz": 0.182}}}, "ground_state": {"method": "r²SCAN+rVV10", "program": "dft", "energy_above_hull_meV_per_atom": 286, "magnetic_order": "none"}, "notes_on_the_results": {"notes": ["By Löwdin's projections, N2's p orbital along the axis of Vzz holds 1.49 electrons, and the two across it 1.12 each on average; N3's p orbital along the axis of Vzz holds 1.48 electrons, and the two across it 1.14 each on average; N4's p orbital along the axis of Vzz holds 1.48 electrons, and the two across it 1.14 each on average. These counts move charge from anions to cations, so they compare only between sites with like neighbours, and to about 0.03 electron. In our tests such counts followed large changes of a gradient, but not always those of about 10%.", "Where the asymmetry is near 1, Vzz's sign and axis say little."]}, "run_times": {"this_property": ["r²SCAN+rVV10 single point with electric field gradients (64 atoms, 54 k-points): 51 s on 16 vCPUs (Intel Xeon).", "r²SCAN+rVV10 single point (64 atoms, 54 k-points): 59 s on 16 vCPUs (Intel Xeon).", "Together these used 29 vCPU-minutes."]}}